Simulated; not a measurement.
{"formula": "HfCoRhIn", "space_group": "F-43m", "property": "altermagnetism and spin splitting", "method": {"name": "r²SCAN", "program": "dft", "known_error": "Its classing of a given order agreed with a second analysis for all 137 antiferromagnets in our tests, so it is as sure as the calculated order and structure."}, "notes": ["The values leave out spin–orbit coupling.", "The remaining notes are on the crystal's structure and ground state.", "r²SCAN can give a metal moments that are too large, or that the real one lacks, and can choose the wrong order."], "structure": {"cell": {"a": 6.36}, "sites": [["Hf", "4a", 0, 0, 0], ["Co", "4c", 0.25, 0.25, 0.25], ["Rh", "4d", 0.75, 0.75, 0.75], ["In", "4b", 0.5, 0.5, 0.5]], "relaxed_in": "r²SCAN", "starting_structure": "a calculated one from the Alexandria database"}, "values": {"is_altermagnet": false, "largest_spin_moment_within_a_sphere_μB": 1.52}, "ground_state": {"method": "r²SCAN", "program": "dft", "energy_above_hull_meV_per_atom": 0, "magnetic_order": "antiferromagnetic"}, "notes_on_the_results": {"notes": ["In the calculated order, spins are opposed in 2/3 of the Co–Co pairs at 4.50 Å and in none at 6.36 Å. The real crystal's pattern can be another.", "It isn't an altermagnet, since a translation takes one spin's atoms to the other's, which makes the two spins' bands the same at every k-point. None of the orders that were searched is one."]}}